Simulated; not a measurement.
{"formula": "V3Ru3Pt2", "space_group": "Pmmm", "property": "magnetic moments under pressure", "method": {"name": "r²SCAN, from cells of slightly less and more volume with the shape and atoms relaxed, at 0 K", "program": "dft", "known_error": "In our tests of r²SCAN on three strongly magnetic metals, the net moment's fall with pressure was within 12% of the measured one in two of them, but three times too small in YFe₂, and in 29 crystals whose d ln m/d ln V was 1 or more, another meta-GGA found no magnetic order in half, and typically differed by a factor of two in the rest."}, "notes": ["The values leave out spin–orbit coupling.", "The remaining notes are on the crystal's structure and ground state.", "r²SCAN can give a metal moments that are too large, or that the real one lacks, and can choose the wrong order."], "structure": {"cell": {"a": 3.716, "b": 3.846, "c": 7.756}, "sites": [["V", "1a", 0, 0, 0], ["V", "2r", 0, 0.5, 0.2661], ["Ru", "1c", 0, 0, 0.5], ["Ru", "1f", 0.5, 0.5, 0], ["Ru", "1h", 0.5, 0.5, 0.5], ["Pt", "2s", 0.5, 0, 0.2488]], "relaxed_in": "r²SCAN", "starting_structure": "a calculated one from the Alexandria database"}, "values": {"log_moment_slope_with_log_volume": 7.73, "hydrostatic_bulk_modulus_GPa": 254}, "ground_state": {"method": "r²SCAN", "program": "dft", "energy_above_hull_meV_per_atom": 46, "magnetic_order": "ferromagnetic"}, "notes_on_the_results": {"notes": ["With 2% less and more volume (steps of 0.02 in ln V), and the shape and atoms relaxed, in the same magnetic order, the pressure changes by +5.38 and −4.77 GPa, which is a bulk modulus of 254 GPa. Each 1% of volume changes a by 0.33%, b by 0.31% and c by 0.36%.", "The integral of the spin density's size, which is 0.45 μB per atom, changes by −14.09% when squeezed and by +16.84% when stretched, so d ln m/d ln V is 7.73. The net moment changes by −0.053 and +0.048 μB per formula unit."]}, "run_times": {"this_property": ["r²SCAN relaxation in a fixed cell, 6 runs (8 atoms, 800 k-points, spin-polarised): from 12 s (1 step) to 65 s (4 steps) on 16 vCPUs, summing to 3.4 min."]}}